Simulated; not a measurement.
{"material": "amorphous La₅₅Zr₂₃Lu₂₂ oxynitride with 47% N", "family": "amorphous high-κ oxides", "design": {"base": "La", "second": "Lu", "second_percent": 22, "third": "Zr", "third_percent": 23, "fourth": null, "fourth_percent": 0, "nitrogen": 47}, "nominal_atomic_percent": {"La": 23.83, "Lu": 9.53, "N": 26.63, "O": 30.03, "Zr": 9.97}, "method": "One cell of this glass, which learned potentials quenched from the melt and DFT then relaxed. One cell's values scatter about the glass's. Springs kept the hot anions from pairing. So fast a quench leaves more disorder than a real glass has, and the composition may really crystallise or unmix. VASP then calculated the cells in r²SCAN+rVV10 at one k-point, without spin. A cell counts as relaxed if no force is over 0.15 eV/Å. A learned potential proposes how the ions follow a strain or a field, and directions in which it slides are pinned. That can leave one cell's modulus a fifth too high. The moduli are Voigt's averages, an upper bound. Neighbours are counted within 1.32 times the cation's usual distance to its three nearest anions, and their means are over the cations. The mean bond length averages each kind of bond's median. The formation energy is from the elements' crystals and molecules, whose runs had their own cutoff and k-meshes, with no correction. The electrons' responses are plain r²SCAN's. The spectrum is of independent electrons on a finer mesh, with the empty bands raised by HSE06's shift. Tauc's line is fitted where α is 30,000 to 200,000 per cm, and no gap is given where it ends well below the cells' lowest transitions. The index is at 633 nm, from ε∞ in a finite field, with that spectrum's dispersion.", "check_against_measurements": {"summary": "Against measurements on dense films and bulk glasses of oxides and oxynitrides, this method's mean error, and its root-mean-square error in a change, were: density 1% low and 5% (45 cases); Young's modulus 18% low and 21% (29 cases); index 1% high and 3% (34 cases); dielectric constant κ 3% low and 37% (76 cases); Tauc gap 13% low and 23% (31 cases, and 1 with no value). Over amorphous materials of all sorts, they were 1% high and 2% for 50 bond lengths, and 1% high and 13% for 53 coordination numbers. No formation energy or thermal conductivity was compared.", "properties": {"density": {"bar": "met", "least_change_taken_as_resolved": "12%"}, "Young's modulus": {"bar": "missed, with an error in a change of 21% (23% among films), against a bar of 11% and 64% for predicting no change", "least_change_taken_as_resolved": "26%"}, "refractive index": {"bar": "missed, with an error in a change of 4.1% among films, against a bar of 3.5% and 19% for predicting no change", "least_change_taken_as_resolved": "7%"}, "dielectric constant κ": {"bar": "missed, with an error in a change of 37% (45% among films), against a bar of 15% and 90% for predicting no change", "least_change_taken_as_resolved": "57%"}, "Tauc gap": {"bar": "missed, with an error in a change of 23%, against a bar of 9% and 39% for predicting no change", "least_change_taken_as_resolved": "26%"}, "mean bond length": {"bar": "missed, with an error in a change of 2.7% among films, against a bar of 2% and 22% for predicting no change", "least_change_taken_as_resolved": "4%"}, "mean coordination number": {"bar": "missed, with an error in a change of 13% (15% among films), against a bar of 10% and 69% for predicting no change", "least_change_taken_as_resolved": "17%"}}}, "known_limit": "In the comparison with measurements, five of nine films with much La or Zr had a calculated κ of 1.6 to 1.8 times the measured one, though two of LaLuO₃ had a third too little. So a rise in κ that comes from adding either may not be real.", "atoms_in_the_cell": {"La": 23, "Lu": 9, "N": 26, "O": 29, "Zr": 10}, "density_g_per_cm3": 6.544, "youngs_modulus_gpa": 97.957, "mean_coordination": 5.571, "mean_bond_length_angstrom": 2.367, "formation_energy_ev_per_atom": -2.63, "static_dielectric_constant": 23.398, "refractive_index": 2.417, "tauc_gap_ev": 2.893, "bulk_modulus_gpa": 87.092, "shear_modulus_gpa": 37.316, "electronic_dielectric_constant": 5.409, "hse06_gap_between_levels_at_gamma_ev": 2.84, "failures": [], "structure_from_the_learned_potential": {"cubic_cell_side_angstrom": 11.849, "positions_angstrom": {"La": [[3.464, 6.31, 11.473], [9.038, 10.843, 4.256], [10.151, 2.639, 8.465], [3.617, 0.15, 7.838], [10.571, 6.95, 3.953], [4.683, 5.624, 7.968], [10.153, 6.739, 10.826], [0.166, 10.974, 1.946], [0.542, 6.567, 8.093], [11.5, 4.19, 5.416], [6.526, 2.382, 7.429], [3.175, 8.839, 8.284], [6.756, 5.55, 4.676], [6.175, 8.639, 6.411], [6.562, 8.805, 10.487], [6.29, 0.211, 1.767], [7.414, 3.989, 10.684], [6.293, 8.024, 2.257], [1.0, 4.984, 1.804], [3.809, 2.64, 10.536], [2.976, 6.658, 4.838], [3.525, 10.986, 4.474], [8.788, 2.368, 4.791]], "Lu": [[4.36, 2.901, 4.844], [0.759, 1.36, 4.463], [9.725, 11.167, 10.869], [8.724, 5.234, 1.937], [9.397, 8.612, 1.553], [0.385, 9.522, 5.183], [0.843, 0.508, 10.453], [9.579, 1.573, 1.395], [5.17, 3.717, 1.399]], "N": [[11.151, 0.537, 0.237], [11.41, 7.617, 6.037], [1.148, 7.118, 10.475], [10.671, 9.278, 11.664], [7.815, 10.771, 9.541], [10.675, 0.177, 9.05], [2.25, 8.97, 3.982], [2.709, 6.942, 7.146], [10.673, 10.414, 6.596], [1.555, 11.405, 5.847], [11.379, 1.854, 6.267], [6.865, 4.751, 8.31], [5.338, 7.585, 4.314], [2.682, 0.786, 0.045], [10.691, 9.336, 3.385], [5.236, 7.908, 8.786], [2.146, 10.42, 10.059], [1.907, 9.548, 0.831], [8.424, 1.144, 6.784], [4.434, 2.106, 2.782], [9.707, 7.402, 8.594], [5.208, 1.235, 9.146], [0.228, 4.304, 7.693], [8.062, 9.867, 6.299], [2.952, 3.803, 0.813], [1.618, 1.381, 8.606]], "O": [[10.731, 0.757, 3.369], [8.187, 0.405, 0.204], [9.497, 4.529, 3.78], [10.595, 6.367, 1.452], [0.989, 2.906, 2.855], [5.949, 2.142, 0.094], [4.576, 1.303, 6.146], [7.939, 2.088, 9.536], [9.345, 4.114, 6.672], [2.78, 6.61, 1.88], [8.118, 7.426, 0.085], [1.955, 0.284, 3.029], [4.324, 10.076, 6.622], [6.613, 3.186, 5.08], [8.038, 1.023, 3.002], [2.151, 3.001, 5.515], [0.802, 5.675, 3.951], [5.175, 4.755, 11.145], [5.492, 10.934, 11.367], [3.177, 4.052, 8.749], [6.537, 5.136, 2.288], [4.38, 10.286, 2.149], [4.7, 8.103, 0.347], [7.783, 9.92, 2.259], [9.006, 3.536, 0.718], [8.213, 6.936, 6.194], [9.424, 4.78, 9.625], [4.571, 4.953, 5.591], [8.375, 7.163, 3.008]], "Zr": [[0.09, 0.152, 7.252], [8.619, 5.604, 7.82], [3.431, 10.78, 11.755], [0.817, 9.031, 11.039], [1.814, 3.122, 7.543], [8.866, 11.279, 7.708], [6.747, 0.542, 10.343], [9.682, 8.452, 6.86], [3.063, 8.62, 2.176], [2.591, 1.964, 1.853]]}}, "structure_relaxed_by_dft": {"cubic_cell_side_angstrom": 11.821, "positions_angstrom": {"La": [[3.452, 6.322, 11.452], [8.99, 10.8, 4.218], [10.146, 2.624, 8.458], [3.644, 0.184, 7.81], [10.537, 6.941, 3.965], [4.656, 5.629, 7.998], [10.177, 6.655, 10.812], [0.17, 10.97, 1.957], [0.607, 6.534, 8.077], [11.415, 4.226, 5.395], [6.56, 2.421, 7.383], [3.128, 8.865, 8.189], [6.817, 5.518, 4.684], [6.184, 8.594, 6.455], [6.532, 8.759, 10.501], [6.227, 0.215, 1.738], [7.38, 3.993, 10.652], [6.274, 7.979, 2.286], [0.983, 5.009, 1.809], [3.729, 2.652, 10.464], [3.012, 6.603, 4.807], [3.554, 10.967, 4.486], [8.806, 2.333, 4.74]], "Lu": [[4.402, 2.891, 4.806], [0.788, 1.397, 4.456], [9.657, 11.12, 10.838], [8.677, 5.281, 1.867], [9.402, 8.577, 1.547], [0.416, 9.48, 5.182], [0.808, 0.465, 10.421], [9.511, 1.567, 1.385], [5.14, 3.722, 1.372]], "N": [[11.079, 0.506, 0.256], [11.391, 7.578, 6.07], [1.149, 7.079, 10.476], [10.617, 9.226, 11.605], [7.745, 10.76, 9.481], [10.645, 0.155, 9.028], [2.278, 8.944, 3.992], [2.729, 6.928, 7.125], [10.658, 10.375, 6.605], [1.594, 11.363, 5.875], [11.428, 1.894, 6.281], [6.859, 4.798, 8.3], [5.372, 7.566, 4.365], [2.623, 0.793, 0.045], [10.669, 9.332, 3.357], [5.13, 7.947, 8.877], [2.108, 10.382, 10.034], [1.882, 9.52, 0.836], [8.408, 1.108, 6.705], [4.427, 2.097, 2.735], [9.63, 7.409, 8.638], [5.193, 1.323, 9.092], [0.202, 4.339, 7.664], [8.06, 9.823, 6.268], [2.919, 3.796, 0.79], [1.614, 1.421, 8.624]], "O": [[10.688, 0.783, 3.397], [8.113, 0.423, 0.171], [9.426, 4.546, 3.768], [10.623, 6.373, 1.497], [0.947, 2.913, 2.818], [5.916, 2.152, 0.056], [4.596, 1.279, 6.103], [7.934, 2.093, 9.496], [9.264, 4.054, 6.655], [2.833, 6.586, 1.955], [8.145, 7.148, 0.173], [1.961, 0.29, 3.046], [4.383, 10.065, 6.599], [6.629, 3.154, 5.034], [7.981, 0.983, 2.977], [2.197, 2.995, 5.457], [0.81, 5.657, 3.967], [5.112, 4.751, 11.04], [5.446, 10.928, 11.321], [3.126, 4.038, 8.66], [6.495, 5.149, 2.281], [4.389, 10.267, 2.167], [4.703, 8.094, 0.374], [7.757, 9.879, 2.196], [8.965, 3.541, 0.689], [8.263, 6.89, 6.178], [9.449, 4.728, 9.593], [4.605, 4.932, 5.628], [8.36, 7.162, 3.056]], "Zr": [[0.096, 0.14, 7.234], [8.637, 5.582, 7.831], [3.391, 10.766, 11.706], [0.794, 8.989, 11.016], [1.771, 3.106, 7.466], [8.838, 11.247, 7.686], [6.703, 0.565, 10.303], [9.67, 8.412, 6.876], [3.072, 8.617, 2.175], [2.567, 1.981, 1.829]]}}, "run_times": ["melt and quench on the learned potential PET-MAD-S 1.6 (with VASP's single points, to correct its pressure), 6 runs (97 to 99 atoms): 6,484 to 8,503 s each on 4 vCPUs (AMD EPYC).", "r²SCAN+rVV10 relaxation in VASP, 6 runs (97 to 99 atoms): 2,915 to 13,914 s each on 16 vCPUs (AMD EPYC, Intel Xeon).", "r²SCAN response to a field in VASP, 4 runs (97 to 99 atoms): 4,102 to 8,169 s each on 16 vCPUs (AMD EPYC, Intel Xeon).", "r²SCAN+rVV10 force constants in VASP, 4 runs (97 to 99 atoms): 1,407 to 3,096 s each on 16 vCPUs (AMD EPYC, Intel Xeon).", "r²SCAN+rVV10 elastic constants in VASP, 5 runs (97 to 99 atoms): 2,084 to 4,466 s each on 16 vCPUs (AMD EPYC, Intel Xeon).", "HSE06 levels in VASP, 4 runs (97 to 99 atoms): 460 to 1,091 s each on 16 vCPUs (AMD EPYC, Intel Xeon).", "r²SCAN optical spectrum in VASP, 4 runs (97 to 99 atoms): 1,344 to 3,423 s each on 16 vCPUs (AMD EPYC).", "r²SCAN+rVV10 elastic constants in VASP, with no result: 7,730 s on 16 vCPUs (AMD EPYC)."]}